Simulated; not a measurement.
{"formula": "Cs3TiS3", "space_group": "P2_1/c", "property": "electric field gradients and quadrupole couplings", "method": {"name": "r²SCAN+rVV10", "program": "dft", "known_error": "In our tests on 74 crystals, 83 quadrupole couplings of various elements lay typically 10% from the measured ones, and within 25% four times in five, though small ones can be far off."}, "notes": ["The gradients are for atoms at rest. Vzz is the tensor's principal value of largest size. A coupling is the size of eQVzz/h, for the isotope's tabulated quadrupole moment Q (Stone, IAEA, INDC(NDS)-0833, 2021). A site's number counts its element's sites in the structure's order."], "caution": "The crystal's structure or ground state is in some doubt; see the notes after the results.", "values": {"sites": {"Cs1": {"Vzz_1e21_V_per_m2": 5.03, "asymmetry": 0.15, "isotope": "133Cs", "quadrupole_coupling_size_MHz": 0.418, "highest_NQR_line_MHz": 0.089}, "Cs2": {"Vzz_1e21_V_per_m2": 9.6, "asymmetry": 0.75, "isotope": "133Cs", "quadrupole_coupling_size_MHz": 0.796, "highest_NQR_line_MHz": 0.161}, "Cs3": {"Vzz_1e21_V_per_m2": -8.74, "asymmetry": 0.68, "isotope": "133Cs", "quadrupole_coupling_size_MHz": 0.725, "highest_NQR_line_MHz": 0.148}, "Ti": {"Vzz_1e21_V_per_m2": 5.42, "asymmetry": 0.57, "Vzz_axis": "at 37° to its shortest bond (to S)", "isotope": "49Ti", "quadrupole_coupling_size_MHz": 32.4, "highest_NQR_line_MHz": 6.71}, "S1": {"Vzz_1e21_V_per_m2": 1.69, "asymmetry": 0.33, "isotope": "33S", "quadrupole_coupling_size_MHz": 2.83, "highest_NQR_line_MHz": 1.44}, "S2": {"Vzz_1e21_V_per_m2": 1.98, "asymmetry": 0.8, "isotope": "33S", "quadrupole_coupling_size_MHz": 3.32, "highest_NQR_line_MHz": 1.83}, "S3": {"Vzz_1e21_V_per_m2": -1.11, "asymmetry": 0.65, "isotope": "33S", "quadrupole_coupling_size_MHz": 1.86, "highest_NQR_line_MHz": 0.992}}}, "structure": {"cell": {"a": 8.199, "b": 13.514, "c": 10.59, "beta": 125.95}, "sites": [["Cs", "4e", 0.0973, 0.1414, 0.4954], ["Cs", "4e", 0.137, 0.078, 0.885], ["Cs", "4e", 0.369, 0.685, 0.5691], ["Ti", "4e", 0.4402, 0.0533, 0.3562], ["S", "4e", 0.1539, 0.1503, 0.2076], ["S", "4e", 0.3648, 0.6092, 0.8847], ["S", "4e", 0.386, 0.5515, 0.2533]], "relaxed_in": "r²SCAN+rVV10", "starting_structure": "a calculated one from the Alexandria database"}, "ground_state": {"method": "r²SCAN+rVV10", "program": "dft", "energy_above_hull_meV_per_atom": 0, "magnetic_order": "none"}, "notes_on_the_results": {"notes": ["The remaining notes are on the crystal's structure and ground state.", "At its size, the gap in r²SCAN+rVV10 is typically 20 to 40% too narrow, by our tests, and can be under half the real one."]}, "run_times": {"this_property": ["r²SCAN+rVV10 single point with electric field gradients (28 atoms, 48 k-points): 17 s on 16 vCPUs (AMD EPYC)."]}}